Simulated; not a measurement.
{"property": "XPS core-level shifts at a defect", "host": "bulk 2H-MoS₂", "formula": "MoS2", "space_group": "P6_3/mmc", "defect": "Ta on a site of Mo", "symbol": "Ta_Mo(-1)", "charge": -1, "series": ["Core-level shifts of the host's atoms around a guest on a site of Mo in bulk 2H-MoS₂"], "method": "Every value is calculated by DFT, and not measured, in the plane-wave PAW program VASP 6.6.1. The cell has 120 sites, on the measured lattice (Physical Review B 65, 0921051, 2002), with one mean-value k-point, a cutoff of 320 eV and the PAW files Mo_sv, S_GW and Ta_pv. The start is the lowest state of this charge in an earlier search of many sites, shapes and spins, in r²SCAN and HSE06. Its relaxation is in the meta-GGA r²SCAN, as a closed shell. That state's bonds, charges and core levels are used to choose at most three atoms, within 5.5 Å of the defect. On that structure, r²SCAN, the screened hybrid HSE06 and the GGA PBEsol give each one's binding energy as the difference of two total energies (ΔSCF), without and with a whole core hole. Its electron leaves the cell, the valence electrons relax, and the atoms and the other core electrons are held. The hole has no spin, and there is no spin–orbit coupling. Such an energy holds a constant of the PAW file, so only its shift is given, from a reference in the same supercell. Our own code aligns each cell with the perfect one by its far atoms' core levels, and takes out the potential of a charged defect's images, as Kumagai and Oba's point charges (Phys. Rev. B 89, 195205) in the crystal's calculated static permittivity. Bader charges are from critic2, with the smooth valence density summed in the whole density's basins, so they can differ from all-electron ones. The warm-ups start from neutral atoms' density, which in a charged cell draws a harmless warning from VASP's mixer (BRMIX).", "definitions": "A positive shift is to a higher binding energy. It's that between two peaks of one sample, with one Fermi level, in the limit of few defects. A defect that moves the Fermi level also moves all the peaks together, which isn't counted. A charged defect's own potential is counted, with no screening by free carriers or by a nearby defect of the other sign. The initial-state part is from the Kohn–Sham core level in the ground state, and the screening part is the rest, which is negative where the electrons screen the hole better than at the reference. The final state is the one that an SCF with a closed shell reached, and there are no satellites, widths or intensities. Few atoms lie beside a dilute defect, so a shift doesn't show that its peak could be seen. A small v is a vacancy.", "lab_check": "This method missed its lab check, whose mark was a mean miss of 25%. On 36 shifts of a host's atom with one or two known bonds changed, r²SCAN's mean miss was 0.63 eV, or 56% of the measured shifts' mean size (59% in HSE06 and 52% in PBEsol). Of the 34 that were measured at 0.3 eV or more, it gave 33 the right sign and 1 almost no shift, but it gave the smaller shift of Si–H in silicon the wrong sign. All are lines of O, C, Si, Ge or As, so no metal's line was checked, and none was measured at a lone defect in a bulk crystal. They are of the same bond at a surface, at an interface or in a film, where its strain, screening and charge differ. Our shift was too large in 13 of the 14 where our defect was charged (mostly O–H), and too small in 15 of the 22 where it was neutral. On 6 shifts between two forms of a guest, mostly in heavily doped or implanted samples, r²SCAN's mean miss was 2.55 eV (89%), with every sign right. Most of that miss is from two shifts in SiO₂ between forms of opposite charge, which it made about 2.5 times too large.", "known_error": "In our tests in r²SCAN, a cell about twice as large moved 35 shifts at 16 charged defects by a mean 0.02 eV (1.5% of their mean size) and at most 0.08, and 12 shifts at 6 neutral ones by a mean 0.04 eV (6%) and at most 0.15, at a deep defect in silicon. A cutoff of 600 eV with harder PAW files for the light elements moved 20 shifts by a mean 0.01 eV (0.7%). Like atoms' core levels in the perfect cells differ by up to 0.04 eV, and mostly by under 0.01, so a shift of under 0.1 eV means little. Searching 61 defects again, with three times the random moves, found a lower state at 7 of their 183 stable charges (4%).", "notes": ["Ta's own line isn't given, as this defect is the reference for Ta's other forms in this crystal.", "In our tests on a few gas molecules, the frozen core of this PAW file for S made S 2p shifts about 6% larger than all-electron ΔSCF's in PySCF.", "In our test on one pair of gas molecules, the frozen core of this PAW file for Mo made the Mo 3d shift 7% larger than all-electron ΔSCF's in PySCF."], "lines": [{"line": "S 2p", "atom": "S7", "which": "the S whose bonds the defect changes most, or one of several such, which is on or near a site of its own, 2.4 Å from the nearest part of the defect", "neighbours_in_r²SCAN": "2 Mo at 2.41 Å and 1 Ta at 2.44 Å", "Bader_charge_in_r²SCAN_e": -0.72, "against": "the line of S in the perfect crystal", "shift_eV": {"r²SCAN": -0.62, "HSE06": -0.65, "PBEsol": -0.6}, "agreement_between_methods": "The three methods agree on the sign. They span 0.05 eV, or 8% of their mean size.", "parts_in_r²SCAN_eV": {"initial_state": -0.7, "screening": 0.08}, "alignment_and_images_included_in_r²SCAN_eV": -0.3, "reference_sites_in_r²SCAN": [{"neighbours": "3 Mo at 2.40 Å", "Bader_charge_e": -0.62}]}, {"line": "Mo 3d", "atom": "Mo9", "which": "of the Mo at and around the defect, the one with the largest initial-state shift, which is on or near a site of its own, 3.2 Å from the nearest part of the defect", "neighbours_in_r²SCAN": "6 S at 2.40 to 2.41 Å", "Bader_charge_in_r²SCAN_e": 1.22, "against": "the line of Mo in the perfect crystal", "shift_eV": {"r²SCAN": -0.5, "HSE06": -0.53, "PBEsol": -0.48}, "agreement_between_methods": "The three methods agree on the sign. They span 0.05 eV, or 10% of their mean size.", "parts_in_r²SCAN_eV": {"initial_state": -0.5, "screening": 0.0}, "alignment_and_images_included_in_r²SCAN_eV": -0.28, "reference_sites_in_r²SCAN": [{"neighbours": "6 S at 2.40 Å", "Bader_charge_e": 1.24}]}], "structure_in_r²SCAN": {"shape": "One Ta lies on a 6-fold site of Mo, with 6 S at 2.44 Å.", "largest_force_eV_per_Å": 0.02, "triplet_above_the_closed_shell_at_this_structure_and_k_point_eV": 1.22, "nearest_and_most_shifted_atoms": {"columns": "atom, x, y and z (Å from the defect's middle), Bader charge (e), and initial-state shift (eV; Mo 3d and S 2p) from its own site in the perfect crystal, or for one of the defect's own atoms from its reference", "rows": ["Ta1 0.000 0.000 0.000 +1.74 –", "S2 1.614 -0.933 1.569 -0.72 -0.70", "S3 -1.614 -0.933 1.569 -0.72 -0.70", "S4 1.613 -0.933 -1.570 -0.72 -0.70", "S5 -1.613 -0.933 -1.570 -0.72 -0.70", "S6 0.000 1.864 -1.570 -0.72 -0.70", "S7 0.000 1.866 1.569 -0.72 -0.70", "Mo8 3.189 -0.001 -0.001 +1.22 -0.50", "Mo9 -3.189 -0.002 -0.001 +1.22 -0.50", "Mo10 -1.596 2.763 -0.001 +1.22 -0.50", "Mo11 1.596 2.764 -0.001 +1.22 -0.50", "Mo12 -1.595 -2.764 -0.001 +1.22 -0.50", "Mo13 1.595 -2.764 -0.001 +1.22 -0.50", "S14 -3.172 1.830 1.550 -0.64 -0.39", "S15 3.171 1.832 1.550 -0.64 -0.39", "S16 0.000 -3.662 1.551 -0.64 -0.39"]}, "primitive_cell_Å": ["3.1690 0.0000 0.0000", "-1.5845 2.7444 0.0000", "0.0000 0.0000 12.3240"], "supercell_matrix": [[4, 0, 0], [0, -1, -1], [3, 5, 0]], "nearest_image_Å": 12.7}, "run_times": ["r²SCAN relaxation in VASP, with core levels and a triplet's single point (120 atoms): 502 s on 16 vCPUs (AMD EPYC).", "r²SCAN relaxation of the perfect cell in VASP, with core levels (120 atoms): 196 s on 16 vCPUs (AMD EPYC).", "r²SCAN single point in VASP, and its Bader charges in critic2, 2 runs (120 atoms): 137 to 142 s each on 16 vCPUs (AMD EPYC).", "r²SCAN single points without a core hole and with each, in VASP, from a semilocal warm-up, 3 runs (120 atoms): 333 to 527 s each on 16 vCPUs (AMD EPYC, Intel Xeon).", "HSE06 single point without a core hole, in VASP, from a semilocal warm-up, 2 runs (120 atoms): 1,293 to 1,398 s each on 16 vCPUs (AMD EPYC).", "HSE06 single point with a core hole, in VASP, from a semilocal warm-up, 4 runs (120 atoms): 748 to 1,079 s each on 16 vCPUs (AMD EPYC).", "PBEsol single points without a core hole and with each, in VASP, from a semilocal warm-up, 3 runs (120 atoms): 154 to 253 s each on 16 vCPUs (AMD EPYC).", "PBEsol single point without a core hole, in VASP, from a semilocal warm-up (120 atoms): 152 s on 16 vCPUs (AMD EPYC)."]}